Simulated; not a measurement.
{"formula": "HfMn2", "space_group": "P6_3/mmc", "property": "relaxed structure and ground state", "method": {"name": "PBE+D3", "program": "dft", "in_general": "The crystal is relaxed with density functional theory in a plane-wave PAW code, using PBE+D3, with spin. That is PBE, a GGA functional, with the D3(BJ) correction for dispersion forces. DFT starts from a learned potential's guess (PET-MAD or PET-OMat) where that lies near the starting structure, and from the starting structure too where the guess goes far. A few collinear magnetic orders are tried wherever a moment survives, and the relaxation keeps the starting symmetry unless such an order lowers it. All this is at 0 K, for perfectly ordered crystals, without zero-point energy, spin–orbit coupling or a Hubbard U."}, "values": {"volume_Å3_per_atom": 13.76, "density_g_per_cm3": 11.6, "formation_energy_eV_per_atom": -0.298, "band_gap_eV": 0.0, "magnetic_order": "ferromagnetic", "net_spin_moment_μB_per_formula_unit": 1.01, "largest_atomic_spin_moment_μB": 0.97}, "structure": {"cell": {"a": 4.858, "c": 8.078}, "sites": [["Hf", "4f", "1/3", "2/3", 0.0635], ["Mn", "2a", 0, 0, 0], ["Mn", "6h", 0.8293, 0.6586, 0.25]], "relaxed_in": "PBE+D3", "starting_structure": "a measured one from the Crystallography Open Database", "before_relaxation": {"space_group": "P6_3/mmc", "cell": {"a": 4.995, "c": 8.213}, "sites": [["Hf", "4f", "1/3", "2/3", 0.063], ["Mn", "2a", 0, 0, 0], ["Mn", "6h", 0.833, 0.666, 0.25]]}}, "measured": ["Measured at an unlisted temperature: a = 4.995 Å and c = 8.213 Å (Wernick and Haszko, Journal of Physics and Chemistry of Solids 18, 207, 1961; COD 1523075). The relaxed volume is 7.0% smaller. In the measured cell, the relaxed fractional coordinates put every atom within 0.04 Å of its measured place."], "notes_on_the_results": {"notes": ["Relaxed HfMn₂: space group P6_3/mmc, 12 atoms in the primitive cell, 13.76 Å³ per atom, 11.60 g/cm³", "Neighbours: Hf has 12 Mn (3 at 2.85, 6 at 2.86 and 3 at 2.88 Å) and 4 Hf (3 at 2.99 and 1 at 3.01 Å). Mn1 has 6 Mn at 2.48 Å and 6 Hf at 2.85 Å [icosahedron]. Mn2 has 6 Mn (2 at 2.37, 2 at 2.48 and 2 at 2.49 Å) and 6 Hf (4 at 2.86 and 2 at 2.88 Å) [icosahedron].", "Formation energy: −0.298 eV per atom, from hcp Hf (space group P6_3/mmc) and antiferromagnetic γ-Mn (space group I4/mmm, not its usual form).", "Magnetism: ferromagnetic, with a net moment of 1.01 μB per formula unit (μ₀M = 0.286 T). The moments within atomic spheres, whose radii are about 0.4 of each atom's shortest bond and so grow with it, are Hf −0.09, Mn1 0.97, Mn2 0.44 μB.", "This is the lowest state found from 30 collinear starts. On the structure relaxed from parallel spins, rougher runs with fewer k-points give the states these energies in meV per magnetic atom, by the share of pairs that are opposed: parallel, 0; all of Mn1–Mn1 at 4.04 Å and 2/3 at 4.86 Å (1.1 μB on only 1/4 of the Mn), +10.9; all of Mn1–Mn1 at 4.04 Å and none at 4.86 Å (0.6 μB on only 1/4 of the Mn), +22. With each relaxed and with the full k-points, the best other state lies 5.6 meV per magnetic atom higher. The list leaves out further states, from +22 up. The atoms that count as magnetic here are 1/4 of the Mn.", "Band gap (PBE+D3): none, so it is a metal. The density of states at the Fermi level, averaged over about 0.1 eV, is 1.25 per eV per atom. Its spin polarisation is 30%, in favour of the majority spin."]}, "run_times": {"this_calculation": ["PBE+D3 single point, 14 runs (12 atoms): from 5 s (245 k-points, light settings) to 1.8 min (245 k-points, spin-polarised, light settings) on 4 vCPUs, summing to 8.6 min.", "PBE+D3 single point, 4 runs (spin-polarised): from 34 s (24 atoms, 120 k-points, light settings) to 82 s (24 atoms, 300 k-points) on 16 vCPUs, summing to 4.1 min.", "PBE+D3 relaxation, 3 runs (spin-polarised): from 11 s (12 atoms, 320 k-points, 6 steps) to 2.1 min (24 atoms, 128 k-points, 5 steps) on 16 vCPUs, summing to 2.5 min.", "PBE+D3 single point, 16 runs (12 atoms, 245 k-points, spin-polarised, light settings): 40 s to 13 min each on 4 vCPUs, summing to 69 min.", "PBE+D3 single point, 9 runs (spin-polarised, light settings): from 51 s (12 atoms, 245 k-points) to 9.9 min (24 atoms, 160 k-points) on 16 vCPUs, summing to 22 min.", "PBE+D3 single point with band energies (12 atoms, 600 k-points, bands at 128 k-points, spin-polarised): 21 s on 16 vCPUs (Intel Xeon).", "s-dftd3, D3 dispersion energies at several volumes (12 atoms): 1 s on 4 vCPUs (AMD EPYC).", "Together these used 13 vCPU-hours."]}}